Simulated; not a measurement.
{"property": "adsorption energy", "adsorbate": "HBr", "adsorbate_name": "hydrogen bromide", "adsorbate_formula": "HBr", "surface": "bare W(110)", "series": ["Adsorption of the hydrides of Ge, As, Se and Br on bare W(110), changing the element", "Adsorption of the hydrogen halides on bare W(110), changing the halogen", "Adsorption of HBr on the close-packed faces of bare metals, changing the metal", "Adsorption of HBr on the metals, nitrides and oxides that meet in selective deposition, changing the surface"], "definition": "The energy of the slab with one adsorbate, less those of the relaxed clean slab and the free adsorbate, so that a negative one means binding. It has no zero-point, thermal or spin–orbit term.", "method": "Plane-wave PAW DFT, with a dipole correction and Gaussian smearing of 0.2 eV, extrapolated to none. r²SCAN+rVV10 relaxed the slabs at a cutoff of 570 eV with a Γ-centred 3×3 mesh. rev-vdW-DF2, vdW-DF2 and RPBE each relaxed the lowest structure and its references again, with no search of its own (so a looser form may be lower in it) and with the slab scaled to its own lattice, at 510 eV (570 for vdW-DF2). The free adsorbate is in a box, at Γ with 0.01 eV of smearing. The DFT code's cutoffs are the middle of a smooth edge, and its single points have its search for lower electronic states. The slab's runs have no spin.", "slab": "The slab was cut from the bulk crystal, with 4 atomic layers. The lowest 2 are held at the bulk's places. Its cell has 64 W, and one adsorbate on one side, which is 0.88 per nm².", "search": "The learned potential PET-MAD with D3 and another learned potential proposed poses from 208 starts and 24 further moves. DFT took a few steps in 12 trials, and went on to relax 5. The search was for the whole molecule, and didn't look for its reactions, whose products may lie much lower. Starts were put in contact, so a barrier may lie between the gas and a structure here.", "known_errors": "Against 16 measured energies of NH₃ and small organic molecules on Cu, Ag, Au and Pt, r²SCAN+rVV10 failed our check. It missed them by 0.22 eV on average (31% of their mean), always binding too strongly, and changes between like cases by 0.22 eV (42%). The other methods' errors in the energies were 11% in rev-vdW-DF2, 34% in vdW-DF2 and 55% in RPBE (4 cases). None of those adsorbates had Br. Against the RPA on its own structures, on Cu, Ru, Mo and TiN, r²SCAN+rVV10 bound molecules more strongly by 0.42 eV on average (44%, in 38 cases), and atoms and radicals by 0.45 eV (12%, in 17). rev-vdW-DF2 did so by 21% and 13%. In 70 random cases, two searches that were at least as thorough as this one differed by over 0.05 eV in five (by up to 1.2 eV, or about 50%), and in a sixth only one of them found a minimum with the molecule whole. So a lower structure is missed in a few per cent or more. In 25 cases, 1.3 to 2 times the area moved the energy by 0.02 eV on average (1%), and 0.19 at most. On ten metallic faces two more held layers moved CO's and O's energies by 0.06 eV on average (2%), and by 0.13 at most.", "adsorption_energy_eV": {"r²SCAN+rVV10": -0.53, "rev-vdW-DF2": -0.43, "vdW-DF2": -0.22, "RPBE": -0.03}, "agreement": "The 4 functionals agree on the sign. They span 0.50 eV, or 94% of r²SCAN+rVV10's value.", "lower_product_from_another_start": {"about": "So in r²SCAN+rVV10 the whole adsorbate is at best metastable. The barrier to this wasn't calculated and may be high, and other products may lie lower.", "binding": "It is split into Br (bonded to the surface's W) and H (bonded to the surface's W). Within the adsorbate 1 Br–H bond opened.", "energy_from_the_same_zero_eV": {"r²SCAN+rVV10": -3.29, "rev-vdW-DF2": -2.94, "vdW-DF2": -2.38, "RPBE": -2.38}}, "in_r²SCAN+rVV10": {"geometry": {"about": "A bond here is a distance within 0.4 Å of the sum of two covalent radii, or 0.3 Å with H.", "binding": "Its Br is bonded to 2 W of the surface.", "bonds_to_the_surface": {"adsorbate Br to surface W": {"ang": [2.74, 2.78], "bond_index_ICOBI": [0.27, 0.25]}}, "height_of_its_lowest_Br_over_the_outermost_W_ang": 2.41, "its_most_changed_bonds_free_and_adsorbed_ang": {"Br–H": [[1.418, 1.482]]}, "largest_move_in_the_slab_but_for_H_ang": {"W": 0.05}, "shortest_distance_to_its_periodic_images_ang": 9.68}, "parts_of_the_energy_eV": {"straining_the_slab": 0.06, "straining_the_adsorbate": 0.05, "joining_the_two_in_those_shapes": -0.64}, "rVV10's_term_within_the_whole_eV": -0.25, "bader_charges_e": {"net_on_the_adsorbate's_atoms": -0.06, "at_its_closest_bonds_before_and_after": {"adsorbate Br": [-0.13, -0.17], "surface W": [-0.06, 0.03]}}, "dipole_of_the_free_adsorbate_debye": 0.83, "work_function_clean_and_covered_eV": [4.99, 4.42], "d_band_centre_of_the_clean_site_from_the_fermi_level_eV": {"W": 0.0}, "vibrations": {"about": "Harmonic and unscaled. The slab is fixed but for atoms bonded to the adsorbate (unless 6.5 or more times as heavy as their partner), so some modes are partly the slab's. The zero-point change is with all of it fixed. The adsorbed list has only modes with over 12% of their kinetic energy on the adsorbate. Modes against the surface are rough, and those under 100 cm⁻¹ aren't listed.", "free_per_cm": [2640], "adsorbed_per_cm": [2007, 467, 374], "change_of_zero_point_energy_on_adsorption_eV": 0.03}, "other_relaxed_structures": [{"binding": "Its Br is bonded to 1 W of the surface.", "closest_bonds": ["adsorbate Br to surface W, 2.75 Å"], "energy_from_the_same_zero_eV": -0.52}], "structure": {"about": "In Å, from the slab's nearest atom, with z along the outward normal.", "cell_ang": [[10.951, 0.0, 0.0], [-3.65, 10.325, 0.0], [0.0, 0.0, 24.0]], "adsorbate": ["Br 0.35 -1.31 2.38", "H 1.65 -0.93 2.97"], "nearest_atoms_of_the_slab": ["W 0.00 0.00 0.00", "W 0.96 -2.61 0.00", "W 2.79 0.00 -0.07", "W -1.83 -2.62 -0.06", "W 3.68 -2.58 -0.04", "W -2.73 -0.03 -0.04", "W 1.85 2.57 -0.04", "W -0.89 2.56 -0.04", "W -0.89 -5.19 -0.04", "W -0.89 -1.31 -2.20"]}}, "as_the_other_functionals_relaxed_it": {"rev-vdW-DF2": {"lattice_longer_by_percent": 0.3, "bond_from_its_Br_to_W_ang": 2.76}, "vdW-DF2": {"lattice_longer_by_percent": 2.7, "binding": "Its Br is bonded to 1 W of the surface.", "bond_from_its_Br_to_W_ang": 3.12}, "RPBE": {"lattice_longer_by_percent": 1.1, "binding": "Its Br is bonded to 1 W of the surface.", "bond_from_its_Br_to_W_ang": 2.9}}, "orbital_levels_from_the_vacuum_eV": {"about": "An empty level within 1.2 eV of the vacuum is left out.", "r²SCAN+rVV10": {"free_adsorbate": {"highest_filled": -7.74}}}, "runs_below": "They are those on the slab with its adsorbate, and any that ran out of memory. The references' had like inputs, and are left out with their warnings. The first steps were stopped after six on purpose, which the DFT code can call a failure.", "run_times": ["relaxations with a learned potential, and not DFT (66 atoms): 17 s on one shared H100.", "search for poses with the learned potential PET-MAD-S 1.6.0 and D3 (66 atoms): 239 s on 16 vCPUs (AMD EPYC).", "r²SCAN+rVV10 first steps from several poses in the DFT code, 4 runs (66 atoms): 700 to 1,384 s each on 8 vCPUs (AMD EPYC).", "r²SCAN+rVV10 relaxation, 3 runs (66 atoms): 235 to 500 s each on 8 vCPUs (AMD EPYC).", "r²SCAN+rVV10 forces at displaced structures, for vibrations, in the DFT code, 2 runs (66 atoms): 2,483 to 3,198 s each on 8 vCPUs (AMD EPYC).", "r²SCAN+rVV10 single point, 4 runs (66 atoms): 371 to 858 s each on 8 vCPUs (AMD EPYC).", "rev-vdW-DF2 relaxation, 2 runs (66 atoms): 179 to 244 s each on 8 vCPUs (AMD EPYC).", "rev-vdW-DF2 single point, 2 runs (66 atoms): 107 to 122 s each on 8 vCPUs (AMD EPYC).", "vdW-DF2 relaxation, 2 runs (66 atoms): 348 to 662 s each on 8 vCPUs (AMD EPYC).", "vdW-DF2 single point, 2 runs (66 atoms): 119 to 146 s each on 8 vCPUs (AMD EPYC).", "RPBE relaxation, 2 runs (66 atoms): 286 to 342 s each on 8 vCPUs (AMD EPYC).", "RPBE single point, 2 runs (66 atoms): 73 to 101 s each on 8 vCPUs (AMD EPYC)."]}